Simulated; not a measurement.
{"subject": "Diffusion of one Y adatom on bare monoclinic ZrO₂(-111)", "series": ["Adatoms on bare monoclinic ZrO₂(-111), in which the adatom changes", "Y adatoms on bare faces of compounds and semiconductors, in which the substrate changes"], "substrate": "The cell has Zr₃₆O₇₂ and one adatom, in 11.97 × 12.18 Å at 114°, and is 24.3 Å high. The slab was cut from the bulk crystal, with 3 trilayers, of which the lowest is held. Its back is bare. Its lattice constants are r²SCAN+rVV10's. The clean slab was relaxed in each semilocal method, also from one random shake, which found nothing lower by over 0.02 eV.", "method": {"r²SCAN+rVV10": "Plane-wave PAW in the DFT code, with a cutoff of 570 eV (the middle of a smooth one), 2 × 2 k-points centred on Γ, Gaussian smearing of 0.01 eV extrapolated to zero, and a dipole correction. Spin is collinear, with a free moment. Each site and saddle is converged to 0.03 eV/Å on DFT's own forces, and each saddle's DFT curvature along its path is negative or nearly zero, unless a doubt says otherwise. Forces had an SCF tolerance of 1e-6 eV an atom, which is looser than the default. Each energy had the default, and the program's search for lower electronic states.", "rev-vdW-DF2": "Converged in the same way in the same cell, with a cutoff of 510 eV. r²SCAN+rVV10's points didn't give its barriers, so it had a search of its own, from those paths.", "PBEsol": "Converged in the same way in the same cell, with a cutoff of 510 eV. r²SCAN+rVV10's points didn't give its barriers, so it had a search of its own, from those paths.", "HSE06+D3(BJ)": "Single points on r²SCAN+rVV10's structures, at 510 eV, with the search for lower electronic states. D3 has its published weights, under which its coefficients can jump along a path, so the barriers are HSE06's without it. Only each route's highest saddle was repeated.", "search": "The learned potential PET-MAD-S v1.6.0, corrected to this case's 136 r²SCAN+rVV10 points, proposed the structures. From 30 unlike places it found 11 sites and traced 21 paths between sites. Exchange with the surface's atoms isn't covered. Every energy here is DFT's, but which sites a saddle joins, and the stability of each point in other directions, rest on that corrected potential. One more round let routes stop at minima beneath the surface that lie above the lowest site, and gave no clearly lower route on the corrected potential.", "left_out": "The energies have no zero-point or thermal part, and no spin–orbit coupling. The cell is neutral, and the surface has no defects but those named."}, "known_errors": ["Against 87 measured barriers on flat faces, mostly of metals, r²SCAN+rVV10's median error is 26% (0.08 eV), more often too high than too low, which misses our mark of 20%. Between cases that share an adatom or a substrate and differ by over 0.1 eV, it has the right order in 169 of 186 pairs, with a mean error of 47% of the mean difference. The measurements have errors too, and those of different laboratories sometimes differ severalfold. Only 9 of them aren't on metals (Ge(001), Si(001), TiO2(110), graphene), and there the median error is 31% (0.09 eV), or 26% in PBEsol.", "Against 26 measured adsorption energies of metal atoms, nearly all on metals, r²SCAN+rVV10's median error is 26% (0.53 eV; always guessing the measured median gives 15%), and it binds too strongly in 21. That misses our mark of 10%.", "A harder search from other starts, begun on another potential, was made for 19 random cases of this sort (4 slower ones, on the less symmetric faces above all, had not ended, and may do worse). It changed 1 of 18 barriers by over 0.03 eV (+0.12 eV), and 3 more had a value in only one of the searches. Rearranged structures are only met by chance, and it met one over 0.1 eV below the usual search's lowest in 4 of those cases. In one its lowest site was 0.1 eV (3%) lower.", "Thicker or wider slabs of this sort weren't tried with an adatom."], "meanings": "An adsorption energy is from the clean slab and the free atom, and is negative where the atom binds. A barrier for hopping is the highest saddle on the lowest route that was found from the adatom's lowest site to a copy of it, less that site's energy. A structure counts as rearranged, and not as a site, if an atom of the slab has left its place, or if the adatom lies over 2 Å below where it would touch the slab from above (by covalent radii).", "doubts": ["Some of these results are doubtful; see the notes after them."], "energies_eV": {"barrier for hopping, in the easiest direction": {"r²SCAN+rVV10": 1.043, "rev-vdW-DF2": 0.959, "PBEsol": 1.078, "HSE06": 0.883}, "barrier for hopping, in any other direction": {"r²SCAN+rVV10": 1.286, "rev-vdW-DF2": 1.27, "PBEsol": 1.446, "HSE06": 1.342}, "adsorption energy": {"r²SCAN+rVV10": -3.474, "rev-vdW-DF2": -3.407, "PBEsol": -3.699, "HSE06+D3(BJ)": -3.52}}, "agreement_between_methods": ["The barrier for hopping spans 0.195 eV among these 4 methods, or 20% of their mean size.", "The adsorption energy spans 0.292 eV among these 4 methods, or 8% of their mean size.", "They agree on the sign of each energy that more than one of them gives."], "rates_per_second": {"about": "At 25, 100, 250 and 400 °C, for crossing one copy of that saddle from the site that its barrier counts from, by transition-state theory with no tunnelling or recrossing. Every method takes r²SCAN+rVV10's prefactors, which treat the adatom alone, on a held slab, as a quantum harmonic oscillator. The prefactors haven't been checked against measurements, and an error of 0.1 eV in a barrier changes a rate 49-fold at 25 °C and 5.6-fold at 400 °C.", "hopping, in the easiest direction": {"prefactor": "4.7e12, 4.7e12, 4.6e12, 4.6e12 (from vibrations of 2.7, 4.8 and 6.5 THz at the site, and 2.7 and 6.6 THz across the saddle)", "r²SCAN+rVV10": "1.1e-5, 3.8e-2, 4.2e2, 7.2e4", "rev-vdW-DF2": "2.9e-4, 5.2e-1, 2.7e3, 3.1e5", "PBEsol": "2.8e-6, 1.3e-2, 1.9e2, 3.9e4", "HSE06": "5.6e-3, 5.5e0, 1.4e4, 1.1e6", "fastest_over_slowest": "2.0e3, 4.3e2, 76, 29"}, "hopping, in any other direction": {"prefactor": "4.9e12, 4.8e12, 4.8e12, 4.8e12 (from vibrations of 2.7, 4.8 and 6.5 THz at the site, and 3.0 and 5.9 THz across the saddle)", "r²SCAN+rVV10": "8.9e-10, 2.1e-5, 1.9e0, 1.1e3", "rev-vdW-DF2": "1.7e-9, 3.4e-5, 2.8e0, 1.5e3", "PBEsol": "1.8e-12, 1.4e-7, 5.6e-2, 7.1e1", "HSE06": "1.0e-10, 3.6e-6, 5.6e-1, 4.3e2", "fastest_over_slowest": "9.4e2, 2.4e2, 50, 21"}}, "routes_in_r²SCAN+rVV10": {"barrier for hopping, in the easiest direction": "On the corrected potential the route has 7 moves, of 1.6, 1.8, 1.1, 1.1, 0.7, 2.6 and 0.4 Å, and advances by (6.3, 3.7) Å.", "barrier for hopping, in any other direction": "On the corrected potential the route has 7 moves, of 0.4, 2.6, 0.7, 1.6, 3.6, 0.4 and 1.6 Å, and advances by (-5.7, 3.7) Å."}, "sites_and_saddles_in_r²SCAN+rVV10": {"lowest site": {"nearest_neighbours_A": "1 O at 2.08, 1 O at 2.18, 1 Zr at 3.06, 1 O at 3.19, 1 Zr at 3.30", "height_over_the_clean_slab's_outermost_atom_A": 1.3, "most_displaced_atom_of_the_slab": "Zr, by 0.21 Å", "adatom's_Bader_charge_e": 1.09, "adatom's_Hirshfeld_moment_muB": -0.05, "cell's_moment_muB": 1.0, "highest_filled_and_lowest_empty_level_at_the_sampled_k_points_from_the_vacuum_eV": {"r²SCAN+rVV10": [-3.39, -2.66], "HSE06+D3(BJ)": [-3.56, -2.29]}, "atoms_around_the_adatom_A": "Y 0.00 0.00 0.00; O 1.42 0.90 -1.22; O -1.40 -0.06 -1.67; Zr -0.15 2.09 -2.24; O 1.30 -1.52 -2.48; Zr -0.77 -2.19 -2.35; Zr 2.52 0.12 -2.81; O 0.84 1.07 -3.76"}, "saddle of the hop in the easiest direction": {"energy_over_the_lowest_site_eV": 1.043, "nearest_neighbours_A": "1 O at 2.03, 1 Zr at 3.28, 1 Zr at 3.37", "height_over_the_clean_slab's_outermost_atom_A": 1.45, "most_displaced_atom_of_the_slab": "O, by 1.20 Å, with its neighbours 1 Y at 2.03, 1 Zr at 2.16, 1 Zr at 2.18 Å", "adatom's_Bader_charge_e": 0.82, "adatom's_Hirshfeld_moment_muB": 0.35, "cell's_moment_muB": 1.0, "highest_filled_and_lowest_empty_level_at_the_sampled_k_points_from_the_vacuum_eV": {"r²SCAN+rVV10": [-3.48, -2.32], "HSE06+D3(BJ)": [-3.53, -1.95]}, "adatom's_rough_share_of_the_motion_along_the_path": 0.83, "atoms_around_the_adatom_A": "Y 0.00 0.00 0.00; O 0.19 1.53 -1.32; Zr -1.38 1.09 -2.76; Zr 1.28 -1.76 -2.58; O -0.71 -0.92 -3.25; O -0.03 -3.19 -1.86; O 3.23 1.61 -1.43; O -2.98 -2.05 -1.43; Zr 1.76 2.62 -2.32; O -3.32 0.50 -2.42"}, "saddle of the hop in another direction": {"energy_over_the_lowest_site_eV": 1.286, "nearest_neighbours_A": "1 O at 2.09, 1 O at 2.92, 1 Zr at 3.12, 1 Zr at 3.16", "height_over_the_clean_slab's_outermost_atom_A": 1.29, "most_displaced_atom_of_the_slab": "O, by 0.39 Å", "adatom's_Bader_charge_e": 0.74, "adatom's_Hirshfeld_moment_muB": 0.25, "cell's_moment_muB": 1.0, "highest_filled_and_lowest_empty_level_at_the_sampled_k_points_from_the_vacuum_eV": {"r²SCAN+rVV10": [-3.68, -2.6], "HSE06+D3(BJ)": [-3.78, -2.26]}, "adatom's_rough_share_of_the_motion_along_the_path": 0.84, "atoms_around_the_adatom_A": "Y 0.00 0.00 0.00; O -0.40 -0.91 -1.84; O 0.25 1.40 -2.55; Zr 1.58 -0.39 -2.67; Zr -1.80 0.96 -2.41; O -2.91 -0.72 -1.81; O -0.28 -3.53 -1.28; Zr -1.81 -2.64 -2.19; O 3.48 -0.84 -1.92; O 0.38 3.85 -1.28"}, "other site 1": {"energy_over_the_lowest_site_eV": 0.072, "nearest_neighbours_A": "1 O at 2.10, 1 O at 2.13, 1 Zr at 3.14, 1 O at 3.16, 1 Zr at 3.18", "height_over_the_clean_slab's_outermost_atom_A": 1.18, "most_displaced_atom_of_the_slab": "O, by 1.40 Å, with its neighbours 1 Y at 2.10, 1 Zr at 2.14, 1 Zr at 2.24 Å", "adatom's_Bader_charge_e": 1.14, "adatom's_Hirshfeld_moment_muB": 0.22, "cell's_moment_muB": 1.0, "highest_filled_and_lowest_empty_level_at_the_sampled_k_points_from_the_vacuum_eV": {"r²SCAN+rVV10": [-2.89, -2.4]}, "atoms_around_the_adatom_A": "Y 0.00 0.00 0.00; O -1.40 1.24 -0.94; O 1.49 1.06 -1.10; Zr 0.16 2.27 -2.17; O 1.70 -1.38 -2.27; Zr -0.35 -2.18 -2.29; Zr -2.81 0.62 -2.44; Zr 2.84 0.29 -2.67; O -2.36 -1.42 -2.98; O 1.20 1.33 -3.66"}, "other site 2": {"energy_over_the_lowest_site_eV": 0.216, "nearest_neighbours_A": "1 O at 2.12, 1 O at 2.27, 1 O at 3.16, 1 Zr at 3.18, 1 Zr at 3.22, 1 Zr at 3.55", "height_over_the_clean_slab's_outermost_atom_A": 1.08, "most_displaced_atom_of_the_slab": "Zr, by 0.19 Å", "adatom's_Bader_charge_e": 0.99, "adatom's_Hirshfeld_moment_muB": 0.12, "cell's_moment_muB": 1.0, "highest_filled_and_lowest_empty_level_at_the_sampled_k_points_from_the_vacuum_eV": {"r²SCAN+rVV10": [-3.47, -2.67]}, "atoms_around_the_adatom_A": "Y 0.00 0.00 0.00; O 0.23 1.86 -1.00; O 0.04 -0.45 -2.23; O -2.54 1.05 -1.57; Zr -2.02 -1.16 -2.17; Zr 1.41 1.13 -2.66; Zr 1.27 -2.32 -2.37; O -0.72 -2.88 -2.12; O 3.19 1.11 -1.56; Zr -1.35 2.87 -2.02; O 2.43 -0.74 -3.20; O -0.34 2.13 -3.57"}}, "in_the_other_searches": {"rev-vdW-DF2": {"lowest site": {"nearest_neighbours_A": "1 O at 2.08, 1 O at 2.11, 1 O at 3.14, 1 Zr at 3.15, 1 Zr at 3.22", "size_of_the_adatom's_moment_muB": 0.14}, "saddle of the easiest hop": {"nearest_neighbours_A": "1 O at 2.03, 1 Zr at 3.25, 1 Zr at 3.34", "size_of_the_adatom's_moment_muB": 0.45}}, "PBEsol": {"lowest site": {"nearest_neighbours_A": "1 O at 2.10, 1 O at 2.12, 1 O at 2.43, 1 Zr at 3.02, 1 Zr at 3.14, 1 Zr at 3.52", "size_of_the_adatom's_moment_muB": 0.1}, "saddle of the easiest hop": {"nearest_neighbours_A": "1 O at 2.01, 1 Zr at 3.23, 1 Zr at 3.32", "size_of_the_adatom's_moment_muB": 0.44}}}, "clean_surface": {"band_edges_on_a_Γ_centred_2x2_mesh_from_the_vacuum_eV": {"r²SCAN+rVV10": [-6.85, -2.73], "HSE06+D3(BJ)": [-7.54, -2.34]}, "the_same_at_the_k_points_of_the_adatom's_runs,_which_can_miss_the_edges": {"r²SCAN+rVV10": [-6.85, -2.73], "HSE06+D3(BJ)": [-7.54, -2.34]}}, "free_atom": {"moment_muB": {"r²SCAN+rVV10": 1.0, "rev-vdW-DF2": 1.0, "PBEsol": 1.0, "HSE06+D3(BJ)": 1.0}}, "notes_on_the_results": {"doubts": ["The search in PBEsol ended with a site or path that DFT hadn't converged and that might change a barrier.", "In PBEsol the routes are those of an earlier round of the search. The last round's corrected potential lost one of them, or put its site or top at a point that DFT hadn't converged, within 0.1 eV."]}, "run_times": ["r²SCAN+rVV10 relaxation of a clean slab (108 atoms): 218 s on 16 vCPUs (AMD EPYC).", "search for sites and paths on the learned potential PET-MAD-S v1.6.0 (109 atoms): 7,115 s on 16 vCPUs (AMD EPYC).", "r²SCAN+rVV10 single points that steer the search in the DFT code, 29 runs (109 atoms): 213 to 1,368 s each on 16 vCPUs (AMD EPYC, AMD EPYC 9755, Intel Xeon, Intel Xeon 6975P-C, Intel Xeon Platinum 8259CL).", "search for sites and paths on the learned potential PET-MAD-S v1.6.0, corrected to the DFT points so far, 21 runs (109 atoms): 2,534 to 9,578 s each on 16 vCPUs (AMD EPYC, Intel Xeon).", "r²SCAN+rVV10 points that settle a minimum, and its search for lower states, in the DFT code, 2 runs (109 atoms): 3,051 to 3,152 s each on 16 vCPUs (AMD EPYC, Intel Xeon).", "r²SCAN+rVV10 points that settle a saddle, and its search for lower states, in the DFT code, 3 runs (109 atoms): 1,598 to 11,147 s each on 16 vCPUs (AMD EPYC, Intel Xeon).", "r²SCAN+rVV10 single points that steer the search in the DFT code, 3 runs (109 atoms): 12 to 19 s each on one H100.", "r²SCAN+rVV10 points that settle a minimum, and its search for lower states, in the DFT code, 3 runs (109 atoms): 105 to 185 s each on one H100.", "r²SCAN+rVV10 single point of a clean slab, with the search for lower states, in the DFT code (108 atoms): 150 s on 16 vCPUs (AMD EPYC).", "r²SCAN+rVV10 states of a free atom in the DFT code (1 atoms): 90 s on 8 vCPUs (AMD EPYC).", "r²SCAN+rVV10 single point of a clean slab, for its band edges, in the DFT code (108 atoms): 8 s on one H200.", "r²SCAN+rVV10 single points for the adatom's vibrations in the DFT code, 3 runs (109 atoms): 33 to 41 s each on one H100.", "rev-vdW-DF2 relaxation of a clean slab, 2 runs (108 atoms): 67 to 206 s each on 16 vCPUs (AMD EPYC).", "rev-vdW-DF2 single point of a clean slab, with the search for lower states, in the DFT code (108 atoms): 173 s on 16 vCPUs (AMD EPYC).", "rev-vdW-DF2 states of a free atom in the DFT code (1 atoms): 54 s on 8 vCPUs (AMD EPYC 9755).", "rev-vdW-DF2 points that settle a saddle, and its search for lower states, in the DFT code, 6 runs (109 atoms): 44 to 167 s each on one H100.", "rev-vdW-DF2 points that settle a minimum, and its search for lower states, in the DFT code, 6 runs (109 atoms): 47 to 177 s each on one H100.", "rev-vdW-DF2 single points that steer the search in the DFT code, 26 runs (109 atoms): 10 to 22 s each on one H100.", "PBEsol relaxation of a clean slab, 2 runs (108 atoms): 64 to 181 s each on 16 vCPUs (AMD EPYC).", "PBEsol single point of a clean slab, with the search for lower states, in the DFT code (108 atoms): 227 s on 16 vCPUs (Intel Xeon).", "PBEsol states of a free atom in the DFT code (1 atoms): 20 s on 8 vCPUs (AMD EPYC 9755).", "PBEsol points that settle a saddle, and its search for lower states, in the DFT code, 10 runs (109 atoms): 42 to 150 s each on one H100.", "PBEsol points that settle a minimum, and its search for lower states, in the DFT code, 5 runs (109 atoms): 63 to 77 s each on one H100.", "PBEsol single points that steer the search in the DFT code, 22 runs (109 atoms): 12 to 20 s each on one H100.", "HSE06+D3(BJ) single point of a clean slab, with the search for lower states, in the DFT code (108 atoms): 49 s on one H200.", "HSE06+D3(BJ) states of a free atom in the DFT code (1 atoms): 75 s on 8 vCPUs (Intel Xeon 6975P-C).", "HSE06+D3(BJ) single point of a clean slab, for its band edges, in the DFT code (108 atoms): 12 s on one H200.", "HSE06+D3(BJ) single points, with the search for lower states, in the DFT code (109 atoms): 246 s on one H100."]}